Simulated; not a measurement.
{"formula": "CuMnAsS4", "space_group": "Imma", "property": "Bader charges", "method": {"name": "r²SCAN, with Bader's analysis of the density", "program": "our DFT code", "known_error": "In our tests on over 100 crystals, our DFT code's and VASP's mean charges of an element differed by 0.01 e in the median, and by about 0.3 e at most, in perchlorates, where our DFT code's match a calculation with all the electrons."}, "notes": ["Sites are numbered by element in the order of the structure's list, and are given only where an element's atoms differ by 0.05 e or more.", "A Bader charge is not an oxidation state: in a salt it's usually smaller, and in an alloy it also counts how the atoms share the space.", "Our own script averages the atoms' charges, and gives any maximum of the density on a bond between two like atoms of a non-metal or metalloid to those atoms.", "Electrons between the atoms, as in an electride, count as an atom's unless the density has a maximum there.", "The remaining notes are on the crystal's structure and ground state.", "Without a U, r²SCAN can turn an insulating sulfide or selenide with moments into a metal, as r²SCAN did GaV₄S₈ in our tests, though most such metals had no gap in HSE06 either.", "r²SCAN can give a metal moments that are too large, or that the real one lacks, and can choose the wrong order."], "structure": {"cell": {"a": 7.084, "b": 7.119, "c": 10.049}, "sites": [["Cu", "4e", 0, 0.25, 0.6216], ["Mn", "4a", 0, 0, 0], ["As", "4c", 0.25, 0.25, 0.25], ["S", "8h", 0, -0.0005, 0.7629], ["S", "8i", 0.2336, 0.25, 0.0022]], "relaxed_in": "r²SCAN", "starting_structure": "a calculated one from the Alexandria database"}, "values": {"mean_charges_e": {"Cu": 0.62, "Mn": 1.32, "As": 0.97, "S": -0.73}, "charges_of_unlike_sites_e": {"S1": -0.69, "S2": -0.76}, "mean_basin_volumes_Å3": {"Cu": 13.7, "Mn": 9.7, "As": 14.2, "S": 22.3}}, "ground_state": {"method": "r²SCAN", "program": "our DFT code", "energy_above_hull_meV_per_atom": 58, "magnetic_order": "ferromagnetic"}, "run_times": {"this_property": ["Our DFT code, r²SCAN single point with Bader charges (14 atoms, 7×7×7 k-mesh, spin-polarised): 40 s on 16 vCPUs (AMD EPYC)."]}}